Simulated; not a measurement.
{"formula": "YSc4Mg15", "space_group": "P4/mmm", "property": "electric field gradients and quadrupole couplings", "method": {"name": "r²SCAN", "program": "dft", "known_error": "In our tests on 74 crystals, none a known magnet or with a U, 83 quadrupole couplings lay typically 10% from the measured ones, but small ones can be far off, and in four salts with nearly degenerate d orbitals Fe's Mössbauer splittings were mostly 1.6 to 3 times too large."}, "notes": ["The gradients are for atoms at rest. Vzz is the tensor's principal value of largest size. A coupling is the size of eQVzz/h, for the isotope's tabulated quadrupole moment Q (Stone, IAEA, INDC(NDS)-0833, 2021). A site's number counts its element's sites in the structure's order.", "The gradients are those of the magnetic state, whose order, uneven filling of the orbitals or slight distortion can give a site a gradient or an asymmetry that the structure's symmetry forbids. Where it makes a site's atoms differ, the largest is given. An NQR line leaves out the hyperfine field of that order, which would split it."], "caution": "The crystal's structure or ground state is in some doubt; see the notes after the results.", "values": {"sites": {"Y": {"Vzz_1e21_V_per_m2": 1.12, "asymmetry": 0.0}, "Sc1": {"Vzz_1e21_V_per_m2": -0.39, "asymmetry": 0.0, "Vzz_axis": "along c", "isotope": "45Sc", "quadrupole_coupling_size_MHz": 2.05, "highest_NQR_line_MHz": 0.44}, "Sc2": {"Vzz_1e21_V_per_m2": -0.36, "asymmetry": 0.0, "Vzz_axis": "along c", "isotope": "45Sc", "quadrupole_coupling_size_MHz": 1.89, "highest_NQR_line_MHz": 0.405}, "Mg1": {"Vzz_1e21_V_per_m2": 0.81, "asymmetry": 0.0, "isotope": "25Mg", "quadrupole_coupling_size_MHz": 3.89, "highest_NQR_line_MHz": 1.17}, "Mg2": {"Vzz_1e21_V_per_m2": 0.71, "asymmetry": 0.5, "isotope": "25Mg", "quadrupole_coupling_size_MHz": 3.42, "highest_NQR_line_MHz": 0.983}, "Mg3": {"Vzz_1e21_V_per_m2": 1.0, "asymmetry": 0.0, "isotope": "25Mg", "quadrupole_coupling_size_MHz": 4.81, "highest_NQR_line_MHz": 1.44}, "Mg4": {"Vzz_1e21_V_per_m2": 1.1, "asymmetry": 0.0, "isotope": "25Mg", "quadrupole_coupling_size_MHz": 5.32, "highest_NQR_line_MHz": 1.59}, "Mg5": {"Vzz_1e21_V_per_m2": 0.88, "asymmetry": 0.01, "isotope": "25Mg", "quadrupole_coupling_size_MHz": 4.24, "highest_NQR_line_MHz": 1.27}, "Mg6": {"Vzz_1e21_V_per_m2": 0.73, "asymmetry": 0.34, "isotope": "25Mg", "quadrupole_coupling_size_MHz": 3.51, "highest_NQR_line_MHz": 1.03}}}, "structure": {"cell": {"a": 4.582, "c": 22.285}, "sites": [["Y", "1a", 0, 0, 0], ["Sc", "2g", 0, 0, 0.2054], ["Sc", "2g", 0, 0, 0.4022], ["Mg", "1c", 0.5, 0.5, 0], ["Mg", "2e", 0, 0.5, 0.5], ["Mg", "2h", 0.5, 0.5, 0.2056], ["Mg", "2h", 0.5, 0.5, 0.4019], ["Mg", "4i", 0, 0.5, 0.1061], ["Mg", "4i", 0, 0.5, 0.3038]], "relaxed_in": "r²SCAN", "starting_structure": "a calculated one from the Alexandria database"}, "ground_state": {"method": "r²SCAN", "program": "dft", "energy_above_hull_meV_per_atom": 8, "magnetic_order": "antiferromagnetic"}, "notes_on_the_results": {"notes": ["At Sc1, a coarser mesh of k-points changes the gradient by 6%.", "At Y, Mg1, Mg2, Mg3, Mg4, Mg5 and Mg6, a coarser mesh of k-points may change the gradient by up to a quarter, or by 0.04 × 10²¹ V/m² where it is small.", "The remaining notes are on the crystal's structure and ground state.", "Only some starts reach its moments, and DFT often gives such a metal moments that the real one lacks, so this one's may not be real."]}, "run_times": {"this_property": ["r²SCAN single point with electric field gradients, 2 runs (40 atoms, spin-polarised): 1.9 min (81 k-points) and 2.5 min (128 k-points) on 16 vCPUs (AMD EPYC)."]}}